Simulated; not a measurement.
{"formula": "V4Ga2CN", "space_group": "P-3m1", "property": "orbital make-up of the electronic states", "method": {"name": "r²SCAN, with Löwdin's projections of the states", "program": "our DFT code", "known_error": "In our tests on 61 crystals, our DFT code and VASP agreed within 0.05 eV on a centre and 1 point on a share nine times in ten, but another choice of orbitals often changes a share by 10 to 60% of itself, and typically moves a centre by 0.1 eV, or by 0.3 for an early metal's d and 0.7 for a metal's p."}, "notes": ["Our DFT code projects the states on free atoms' orbitals, made orthogonal by Löwdin's method, and our own script averages over energy, so counts and shares are approximate.", "A shell's centre is the mean energy of the middle 80% of its filled states, over all its element's atoms, and its marks are the means around their 10% and 90% points. Its count includes its share of the bonds, so a formally empty shell has one too.", "What a shell has below the lowest energy that is counted, as in the 2s bands of N, O and F, is left out, so its count can be short.", "Energies are from the Fermi level, and states are counted down to −12 eV, or −17 for Ga 4s. A shell may have gaps between its marks, so its centre is a mean and needn't be a level. Weight in a distant band can pull a mark far out, and the centre too.", "Densities of states are of both spins, and are converged to about 5%, except beside narrow peaks and in dips. Those at the Fermi level are averaged over about 0.1 eV, so beside a steep edge they take in its tail.", "The rest of the states lies in shells that aren't named, such as most elements' outer s, or in no orbital, as between the atoms. Most metals' empty p shells aren't projected on, so their neighbours' counts and shares take in part of that weight."], "values": {"filled_shells": {"V 3d": {"electrons_per_atom": 3.8, "centre_eV": -2.65, "lower_mark_eV": -6.5, "upper_mark_eV": -0.4}, "Ga 4s": {"electrons_per_atom": 1.1, "centre_eV": -6.81, "lower_mark_eV": -10.0, "upper_mark_eV": -3.3}, "Ga 4p": {"electrons_per_atom": 2.3, "centre_eV": -3.63, "lower_mark_eV": -8.2, "upper_mark_eV": -1.5}, "C 2p": {"electrons_per_atom": 3.2, "centre_eV": -4.71, "lower_mark_eV": -6.2, "upper_mark_eV": -3.4}, "N 2p": {"electrons_per_atom": 4.1, "centre_eV": -6.68, "lower_mark_eV": -8.0, "upper_mark_eV": -5.5}}, "states_at_the_fermi_level_per_eV_per_atom": 0.56, "mean_states_per_eV_per_atom_in_ranges_from_the_fermi_level": {"−1.5 to 0 eV": 0.45, "−0.3 to 0 eV": 0.57, "0 to 0.3 eV": 0.67, "0 to 1.5 eV": 0.94}, "shares_at_the_fermi_level_percent": {"V 3d": 91, "Ga 4p": 4, "N 2p": 1, "C 2p": 1, "the rest": 2}, "states_at_the_fermi_level_per_eV_per_atom_of_its_element": {"V 3d": 1.01, "Ga 4s": 0.009, "Ga 4p": 0.098, "C 2p": 0.037, "N 2p": 0.063}}, "structure": {"cell": {"a": 2.904, "c": 12.742}, "sites": [["V", "2d", "1/3", "2/3", 0.0868], ["V", "2d", "1/3", "2/3", 0.4154], ["Ga", "2d", "1/3", "2/3", 0.7489], ["C", "1a", 0, 0, 0], ["N", "1b", 0, 0, 0.5]], "relaxed_in": "r²SCAN", "starting_structure": "a calculated one, made by putting other elements into a structure from the Materials Project or the Crystallography Open Database and relaxing it with the learned potential PET-OMat"}, "ground_state": {"method": "r²SCAN", "program": "our DFT code", "energy_above_hull_meV_per_atom": 5, "magnetic_order": "none"}, "notes_on_the_results": {"notes": ["Within 1.5 eV of the Fermi level the density of states, per eV and atom and averaged over about 0.1 eV, is highest (1.43) at +1.05 eV. Within 1.5 eV of the Fermi level it is lowest (0.32) at −1.25 eV."]}, "run_times": {"this_property": ["Our DFT code, r²SCAN single point with density of states (8 atoms, 588 k-points, 4,056-point k-mesh for the density of states): 11 s on 16 vCPUs (AMD EPYC)."]}}